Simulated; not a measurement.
{"formula": "BaSrTe2", "space_group": "P4/mmm", "property": "band gap", "method": {"name": "HSE06, without phonons or spin–orbit coupling, but for the values that name the coupling", "program": "dft", "known_error": "In our tests on 150 semiconductors to which it gave 1 to 4 eV, HSE06 missed the measured gap by 0.3 eV on average, and was up to about 1 eV too narrow in ionic ones."}, "notes": ["The change that spin–orbit coupling makes to the gap is from HSE06 made self-consistent with it.", "In our tests on 16 gaps under 4 eV, HSE06 with the coupling was 0.2 eV narrower than measured on average, and it can be 1 eV narrower in an ionic crystal."], "caution": "The crystal's structure or ground state is in some doubt; see the notes after the results.", "values": {"band_gap_eV": 2.35, "gap_type": "direct", "valence_top_at": "Γ", "conduction_bottom_at": "Γ", "least_direct_gap_eV": 2.35, "band_gap_with_spin_orbit_eV": 2.05, "least_direct_gap_with_spin_orbit_eV": 2.05}, "structure": {"cell": {"a": 4.848, "c": 6.855}, "sites": [["Ba", "1a", 0, 0, 0], ["Sr", "1d", 0.5, 0.5, 0.5], ["Te", "1b", 0, 0, 0.5], ["Te", "1c", 0.5, 0.5, 0]], "relaxed_in": "r²SCAN+rVV10", "starting_structure": "a calculated one from the Alexandria database"}, "ground_state": {"method": "r²SCAN+rVV10", "program": "dft", "energy_above_hull_meV_per_atom": 24, "band_gap_eV": 1.97, "band_gap_with_spin_orbit_eV": 1.7, "magnetic_order": "none"}, "notes_on_the_results": {"notes": ["The remaining notes are on the crystal's structure and ground state.", "Another structure of this formula, one from Alexandria in space group R-3m, lies 18 meV per atom below the crystal."]}, "run_times": {"this_property": ["HSE06 single point, 2 runs (4 atoms): 8 s (64 k-points) and 8 s (32 k-points) on 16 vCPUs (AMD EPYC).", "HSE06+SOC single point (4 atoms, 32 k-points): 25 s on 16 vCPUs (AMD EPYC).", "Together these used 11 vCPU-minutes."]}}